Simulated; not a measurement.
{"material": "amorphous SiO₂/largely crystalline HfO₂ with an oxide layer of 50% Bi and 50% Ca", "family": "dipole layers between amorphous silica and largely crystalline hafnia", "design": {"dopant": "Ca", "codopant": "Bi", "share": 50}, "added_cations_1e14_per_cm2": {"Bi": 3.63, "Ca": 3.63}, "method": "Learned potentials made this structure. NEP89 quenched the two films, and PET-MAD relaxed them, and then, with every mass set to 25 u, melted the middle of the stack at 5000 K, held it at 3200 K for 4.5 ps, cooled it to 1400 K in 9 ps and then to 100 K, and relaxed it. r²SCAN at 500 eV (PAW, Γ point, dipole correction) then relaxed it for up to 12 steps, towards 0.12 eV/Å. Atoms tagged 0 stayed where the potentials put them, and those tagged 2 moved as one body. The undoped stacks' and crystalline oxides' values were calculated beforehand in the DFT code, with the same PAW files. A threshold shift is the vacuum step of a blank, which is the same stack with a layer of HfO₂, less this stack's.", "check_against_measurements": "This method missed its check: for six elements, differences between mean shifts were 0.32 V off, where 0.25 was allowed and predicting no change gives 0.44. That supports a large change's direction, and not its size. The other quantities are unchecked. No measured shift was compared for Bi. No measured shift was compared for Ca.", "limits": "There is no silicon channel, gate metal or fixed charge, and the layer was put at the interface by hand. The potentials have no explicit long-range electrostatics. PET-MAD's energies favour large dipoles more than r²SCAN's do, so it probably exaggerates differences between layers. The slab's free faces can set its gap. The melt's height is fixed by an assumed volume for each oxide, which the added thickness mostly repeats.", "note": "This is one small glass. Its step scatters from glass to glass by 0.6 to 1.2 V, depending on the layer, so only the mean of many is a prediction. A state's shares are as the DFT code divides it among the atoms, and another division would give other shares.", "zero_of_the_shifts": "The blank only adds HfO₂ to HfO₂, which should shift nothing, yet its vacuum step lies 0.26 ± 0.05 V from that of the stack with no layer, for an unknown cause. So the zero of these shifts is unsure by about that much, and those from the blank were mostly more negative than the measured ones.", "threshold_shift_of_all_cells_V": {"mean": -0.897, "standard_error": 0.081, "cells": 127, "mean_from_the_stack_with_no_layer": -0.626}, "r2SCAN": {"vacuum_step_hafnia_less_silica_eV": -0.257, "slab_gap_eV": 3.638, "highest_filled_state_shares": {"O": 0.95, "Si": 0.0, "Hf": 0.04, "Ca": 0.0, "Bi": 0.0}, "lowest_empty_state_shares": {"O": 0.47, "Si": 0.02, "Hf": 0.02, "Ca": 0.02, "Bi": 0.46}, "threshold_shift_V": -1.132, "largest_force_left_eV_per_angstrom": 0.119, "dopants": {"Bi": {"effective_coordination_number": 4.21, "oxygen_bond_angstrom": 2.238, "share_of_its_oxygens_on_Si": 0.38, "share_of_its_oxygens_on_Hf": 0.62}, "Ca": {"effective_coordination_number": 5.08, "oxygen_bond_angstrom": 2.378, "share_of_its_oxygens_on_Si": 0.37, "share_of_its_oxygens_on_Hf": 0.58}}, "Si_O_Si_bridges": 43, "oxygens_on_one_Si": 10, "O_O_bonds": 0}, "structure_from_the_learned_potentials": {"cell_angstrom": [10.5, 10.5, 29.0], "elements": "O O O Si O O Si Si O O O O O O Si O O Si Si O O O Si O O Si Si Si Si O O O Si Si O O O O O O O O O Si O Si O O O O O O Si Si Si O Si O Si O Si O O Si O Si Si O O O O O O O Hf O O O Hf O O O Hf O O O O Hf Hf Hf O Hf Hf Hf O Hf Hf O Hf O Hf Hf O O O Hf Hf O O O O O Hf O O O Hf O O O Hf Hf O Hf O Hf Hf O O O O O O O O O Hf O O O O O O O O O O Ca Bi Ca Bi Bi O O Ca O Bi Ca O O O O", "tags": "001010111011001110000110000011110101011110001100110011000111111100001100212122211211121222112121112111212212211112122212222121111112221122221212111111111111111111", "positions_angstrom": [[1.993, 1.491, 8.814], [4.124, 2.274, 7.417], [3.508, 10.36, 12.481], [9.264, 4.665, 5.893], [9.086, 9.231, 10.387], [5.684, 2.677, 5.386], [4.396, 9.527, 9.394], [2.167, 4.97, 10.406], [7.905, 0.905, 10.11], [8.797, 4.752, 7.448], [10.292, 0.496, 13.592], [0.961, 5.627, 9.476], [2.145, 7.383, 7.878], [10.11, 0.345, 8.57], [6.765, 4.749, 10.883], [7.782, 5.315, 11.96], [3.086, 3.744, 9.714], [0.971, 0.713, 7.807], [4.201, 2.12, 5.812], [4.209, 0.537, 5.45], [8.827, 8.846, 5.903], [2.603, 8.013, 15.636], [8.7, 10.325, 9.204], [0.707, 1.694, 6.524], [6.186, 9.282, 5.882], [2.077, 8.446, 6.645], [9.853, 7.606, 6.213], [4.667, 9.713, 6.27], [3.343, 9.45, 15.949], [4.646, 7.987, 12.061], [6.784, 3.09, 11.17], [6.851, 4.811, 9.237], [0.854, 7.152, 8.842], [8.184, 2.334, 10.756], [7.365, 2.613, 7.517], [3.051, 6.313, 10.677], [4.688, 10.034, 7.859], [2.917, 9.956, 10.038], [1.034, 9.456, 11.951], [0.846, 8.231, 9.954], [4.13, 4.767, 14.62], [10.065, 7.369, 7.839], [2.804, 2.816, 5.239], [7.881, 3.848, 8.434], [5.373, 10.096, 10.593], [6.314, 9.249, 14.68], [1.689, 9.894, 7.249], [1.978, 3.761, 7.516], [10.09, 7.362, 12.193], [5.419, 5.655, 11.173], [3.549, 8.567, 5.969], [7.71, 10.076, 7.906], [4.931, 9.623, 12.099], [10.37, 8.568, 11.176], [2.926, 2.761, 8.384], [8.186, 3.61, 5.22], [1.425, 3.113, 6.13], [4.688, 7.902, 9.468], [0.142, 1.766, 12.714], [6.028, 9.946, 13.21], [4.498, 6.957, 10.788], [9.317, 2.319, 11.909], [4.905, 9.483, 15.519], [2.224, 10.459, 11.464], [9.304, 6.249, 5.476], [7.235, 2.443, 5.894], [7.643, 9.903, 6.295], [7.726, 0.898, 5.604], [8.855, 3.255, 9.591], [1.615, 4.553, 11.865], [0.268, 4.088, 5.56], [0.856, 7.983, 5.661], [8.324, 4.898, 23.728], [1.578, 4.913, 20.183], [1.779, 3.145, 23.352], [5.5, 10.115, 18.775], [8.321, 1.399, 23.723], [0.308, 10.146, 21.966], [9.694, 8.395, 22.253], [3.199, 3.332, 18.429], [4.195, 8.242, 20.126], [0.306, 3.147, 21.964], [1.368, 7.79, 17.428], [9.574, 1.335, 20.183], [10.114, 6.903, 17.731], [3.031, 10.153, 21.768], [7.156, 8.226, 19.801], [1.78, 10.146, 23.354], [1.78, 6.645, 23.347], [7.031, 6.646, 23.355], [1.743, 8.124, 19.321], [3.686, 4.579, 16.741], [4.446, 8.398, 22.25], [3.539, 10.084, 19.507], [3.074, 8.398, 23.72], [10.486, 10.215, 19.281], [8.684, 6.883, 19.477], [9.75, 8.516, 20.13], [7.027, 3.145, 23.352], [2.602, 6.09, 17.706], [8.662, 3.195, 19.474], [6.87, 4.824, 17.204], [0.631, 1.397, 23.78], [7.56, 9.926, 15.438], [3.074, 4.895, 23.718], [9.694, 1.396, 22.252], [0.384, 10.481, 15.431], [5.883, 8.4, 23.78], [5.556, 3.145, 21.962], [6.655, 7.695, 14.549], [6.935, 1.862, 19.546], [0.476, 9.685, 17.395], [7.145, 10.242, 19.844], [3.033, 6.648, 21.764], [4.388, 4.963, 20.12], [5.558, 6.648, 21.965], [4.441, 1.395, 22.252], [0.633, 4.899, 23.778], [8.358, 3.369, 17.451], [8.282, 10.146, 21.769], [7.029, 10.146, 23.352], [9.692, 4.896, 22.253], [8.324, 8.396, 23.726], [1.762, 2.976, 19.709], [0.633, 8.393, 23.778], [5.231, 3.161, 19.357], [2.808, 6.316, 19.774], [0.16, 3.104, 18.628], [1.738, 0.722, 19.505], [7.59, 6.659, 17.767], [4.277, 1.453, 20.166], [8.281, 6.646, 21.77], [0.308, 6.646, 21.958], [5.882, 4.896, 23.777], [6.879, 4.423, 19.261], [9.313, 5.027, 20.122], [4.445, 4.896, 22.248], [5.88, 1.396, 23.778], [3.027, 3.142, 21.765], [3.073, 1.398, 23.728], [2.123, 3.614, 15.771], [8.278, 3.15, 21.768], [8.498, 10.327, 18.35], [5.56, 10.147, 21.959], [5.183, 5.939, 16.891], [0.478, 3.023, 13.688], [5.378, 3.368, 17.294], [6.104, 5.734, 13.835], [8.771, 7.077, 15.742], [9.883, 4.933, 12.593], [7.705, 1.12, 16.796], [1.286, 7.31, 13.8], [1.45, 1.403, 11.705], [0.009, 5.869, 14.695], [10.385, 3.618, 16.326], [7.753, 5.137, 15.372], [2.725, 3.349, 13.788], [5.586, 7.857, 18.187], [9.697, 1.384, 16.181], [2.399, 0.14, 15.357], [0.088, 8.557, 14.988], [3.276, 9.39, 17.574]]}, "structure_after_r2SCAN": {"cell_angstrom": [10.5, 10.5, 29.0], "elements": "O O O Si O O Si Si O O O O O O Si O O Si Si O O O Si O O Si Si Si Si O O O Si Si O O O O O O O O O Si O Si O O O O O O Si Si Si O Si O Si O Si O O Si O Si Si O O O O O O O Hf O O O Hf O O O Hf O O O O Hf Hf Hf O Hf Hf Hf O Hf Hf O Hf O Hf Hf O O O Hf Hf O O O O O Hf O O O Hf O O O Hf Hf O Hf O Hf Hf O O O O O O O O O Hf O O O O O O O O O O Ca Bi Ca Bi Bi O O Ca O Bi Ca O O O O", "tags": "001010111011001110000110000011110101011110001100110011000111111100001100212122211211121222112121112111212212211112122212222121111112221122221212111111111111111111", "positions_angstrom": [[1.993, 1.491, 8.814], [4.124, 2.274, 7.417], [3.624, 10.414, 12.378], [9.264, 4.665, 5.893], [9.11, 9.279, 10.424], [5.684, 2.677, 5.386], [4.415, 9.491, 9.354], [2.192, 4.992, 10.398], [7.936, 0.951, 10.117], [8.797, 4.752, 7.448], [10.254, 0.447, 13.386], [0.988, 5.633, 9.464], [2.145, 7.383, 7.878], [10.11, 0.345, 8.57], [6.812, 4.798, 10.869], [7.867, 5.429, 11.856], [3.105, 3.762, 9.698], [0.971, 0.713, 7.807], [4.201, 2.12, 5.812], [4.209, 0.537, 5.45], [8.827, 8.846, 5.903], [3.022, 8.244, 15.273], [8.7, 10.344, 9.219], [0.707, 1.694, 6.524], [6.186, 9.282, 5.882], [2.077, 8.446, 6.645], [9.853, 7.606, 6.213], [4.667, 9.713, 6.27], [3.586, 9.744, 15.626], [4.749, 8.043, 12.0], [6.841, 3.149, 11.197], [6.844, 4.806, 9.216], [0.854, 7.152, 8.842], [8.224, 2.384, 10.758], [7.365, 2.613, 7.517], [3.079, 6.337, 10.691], [4.688, 10.034, 7.859], [2.944, 9.911, 9.982], [1.168, 9.412, 11.942], [0.812, 8.224, 9.956], [4.106, 5.016, 14.275], [10.065, 7.369, 7.839], [2.804, 2.816, 5.239], [7.881, 3.848, 8.434], [5.436, 10.11, 10.462], [6.551, 9.527, 14.483], [1.689, 9.894, 7.249], [1.978, 3.761, 7.516], [10.135, 7.427, 12.267], [5.451, 5.677, 11.156], [3.549, 8.567, 5.969], [7.71, 10.076, 7.906], [5.046, 9.686, 11.986], [10.395, 8.604, 11.216], [2.926, 2.761, 8.384], [8.186, 3.61, 5.22], [1.425, 3.113, 6.13], [4.717, 7.872, 9.415], [0.2, 1.758, 12.61], [6.228, 10.094, 12.966], [4.538, 6.97, 10.764], [9.389, 2.428, 11.875], [5.165, 9.926, 15.297], [2.301, 10.45, 11.41], [9.304, 6.249, 5.476], [7.235, 2.443, 5.894], [7.643, 9.903, 6.295], [7.726, 0.898, 5.604], [8.879, 3.27, 9.561], [1.639, 4.575, 11.853], [0.268, 4.088, 5.56], [0.856, 7.983, 5.661], [8.548, 5.19, 23.388], [1.799, 5.201, 19.875], [2.004, 3.437, 23.012], [5.709, 10.384, 18.406], [8.546, 1.69, 23.383], [0.533, 10.438, 21.626], [9.919, 8.687, 21.913], [3.42, 3.61, 18.147], [4.41, 8.531, 19.777], [0.531, 3.439, 21.624], [1.595, 8.062, 17.045], [9.818, 1.637, 19.856], [10.32, 7.187, 17.42], [3.256, 10.445, 21.428], [7.358, 8.492, 19.432], [2.005, 10.438, 23.014], [2.005, 6.936, 23.007], [7.256, 6.938, 23.015], [1.941, 8.384, 18.961], [3.877, 4.808, 16.432], [4.671, 8.69, 21.91], [3.756, 10.372, 19.167], [3.299, 8.69, 23.38], [10.706, 10.493, 19.007], [8.898, 7.163, 19.148], [9.961, 8.78, 19.807], [7.252, 3.437, 23.012], [2.849, 6.37, 17.355], [8.894, 3.472, 19.164], [7.105, 5.04, 16.868], [0.856, 1.689, 23.44], [7.842, 10.211, 15.141], [3.299, 5.187, 23.378], [9.919, 1.688, 21.912], [0.57, 10.682, 15.214], [6.108, 8.692, 23.44], [5.781, 3.437, 21.622], [6.797, 7.957, 14.46], [7.168, 2.13, 19.218], [0.676, 9.961, 17.139], [7.312, 10.503, 19.536], [3.258, 6.94, 21.424], [4.615, 5.271, 19.776], [5.784, 6.94, 21.626], [4.666, 1.687, 21.912], [0.858, 5.191, 23.438], [8.585, 3.601, 17.133], [8.507, 10.438, 21.429], [7.254, 10.438, 23.012], [9.917, 5.188, 21.913], [8.549, 8.688, 23.386], [1.982, 3.261, 19.427], [0.858, 8.685, 23.438], [5.447, 3.444, 19.052], [2.999, 6.617, 19.445], [0.388, 3.404, 18.339], [1.966, 1.007, 19.189], [7.801, 6.894, 17.413], [4.519, 1.725, 19.831], [8.506, 6.938, 21.43], [0.533, 6.937, 21.618], [6.107, 5.188, 23.437], [7.096, 4.694, 18.918], [9.523, 5.316, 19.78], [4.67, 5.188, 21.908], [6.105, 1.687, 23.438], [3.252, 3.434, 21.425], [3.298, 1.69, 23.388], [2.375, 3.678, 15.571], [8.503, 3.442, 21.428], [8.705, 10.595, 18.068], [5.785, 10.439, 21.619], [5.441, 6.125, 16.358], [0.64, 2.931, 13.638], [5.593, 3.617, 16.979], [6.104, 6.035, 13.787], [9.011, 7.287, 15.476], [9.883, 4.979, 12.699], [7.909, 1.388, 16.533], [1.572, 7.346, 13.641], [1.485, 1.373, 11.584], [0.33, 5.941, 14.641], [10.657, 3.818, 16.083], [8.016, 5.34, 15.025], [2.883, 3.387, 13.572], [5.786, 8.108, 17.816], [9.918, 1.609, 15.945], [2.565, 0.382, 15.035], [0.528, 8.646, 14.972], [3.437, 9.672, 17.244]]}, "run_times": ["melt and quench of 2 cells with the learned potential PET-MAD, 64 runs (162 atoms): 3,067 to 6,773 s each on 4 vCPUs (AMD EPYC, Intel Xeon).", "r²SCAN relaxation, 128 runs (162 atoms): 112 to 903 s each on 16 vCPUs (AMD EPYC, Intel Xeon).", "HSE06 single point, 4 runs (162 atoms): 463 to 796 s each on 16 vCPUs (AMD EPYC)."]}